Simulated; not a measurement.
{"formula": "C14H8AgN3O3", "space_group": "P-1", "property": "effective masses", "method": {"name": "r²SCAN+rVV10 without spin–orbit coupling or phonons, as the bare bands' conductivity masses, averaged over each edge's carriers at 300 K", "program": "The DFT code and BoltzTraP2 26.3.1", "known_error": "We have no test on bands as narrow as its holes', whose masses depend strongly on the functional, and whose real carriers often hop as small polarons, while in our tests the electrons' masses of 12 semiconductors were 8% off HSE06's."}, "notes": ["A carrier's mass is the harmonic mean over directions.", "The distance to the next band is the least at one k-point, among the states within 0.1 eV of the edge.", "A density-of-states mass gives the effective density of states at 300 K, and can lie under the conductivity mass where a band isn't parabolic.", "Values are capped at 50 mₑ. A heavier mass is only rough, and the interpolation's noise can make it far too light.", "Coordinates of k are in the reciprocal axes of the conventional cell.", "The remaining notes are on the crystal's structure and ground state.", "r²SCAN+rVV10 puts Cu's and Ag's filled d levels too high, so such a compound's gap is typically 0.6 to 1.1 eV too narrow, and can close."], "caution": "Some of these results are doubtful; see the notes after them.", "structure": {"cell": {"a": 6.969, "b": 10.105, "c": 10.403, "alpha": 112.79, "beta": 95.1, "gamma": 106.18}, "sites": [["Ag", "2i", 0.1651, 0.0672, 0.1761], ["C", "2i", 0.0388, 0.6966, 0.3656], ["C", "2i", 0.0597, 0.7529, 0.6134], ["C", "2i", 0.0951, 0.223, 0.6239], ["C", "2i", 0.1145, 0.682, 0.4855], ["C", "2i", 0.1502, 0.1605, 0.4936], ["C", "2i", 0.2979, 0.0882, 0.4852], ["C", "2i", 0.3783, 0.5783, 0.9058], ["C", "2i", 0.3694, 0.6504, 0.0476], ["C", "2i", 0.4202, 0.1158, 0.9483], ["C", "2i", 0.4293, 0.0323, 0.4955], ["C", "2i", 0.4703, 0.8066, 0.1216], ["C", "2i", 0.487, 0.6643, 0.8415], ["C", "2i", 0.4945, 0.5948, 0.6957], ["C", "2i", 0.4974, 0.5328, 0.5695], ["O", "2i", 0.054, 0.2743, 0.924], ["O", "2i", 0.0845, 0.8512, 0.9591], ["O", "2i", 0.0829, 0.3921, 0.1534], ["N", "2i", 0.0197, 0.2747, 0.0393], ["N", "2i", 0.0688, 0.1684, 0.3748], ["N", "2i", 0.4112, 0.1833, 0.085], ["H", "2i", 0.1158, 0.7454, 0.7101], ["H", "2i", 0.0801, 0.6445, 0.2648], ["H", "2i", 0.157, 0.2075, 0.7141], ["H", "2i", 0.2164, 0.6177, 0.4813], ["H", "2i", 0.3017, 0.457, 0.8455], ["H", "2i", 0.2831, 0.5832, 0.0967], ["H", "2i", 0.337, -0.0059, 0.8938], ["H", "2i", 0.4654, 0.8689, 0.2317]], "relaxed_in": "r²SCAN+rVV10", "starting_structure": "a measured one from the Crystallography Open Database"}, "values": {"electron_mass_mₑ": 1.4, "electron_masses_by_direction_mₑ": {"at 14° from a": 0.51, "at 9° from [110]": 6.1, "normal to the ab plane": "over 50"}, "electron_mass_within_layers_mₑ": 2.2, "electron_density_of_states_mass_mₑ": 3.6, "effective_density_of_conduction_states_at_300_K_per_cm3": 1.7e+20, "conduction_bottom_at": "zone-boundary point k = (0, 0.5, 0)", "distance_to_the_next_conduction_band_eV": 0.19, "hole_mass_mₑ": 15, "hole_masses_by_direction_mₑ": {"at 4° from [110]": 6.9, "at 13° from the normal to the ab plane": 23, "at 25° from a": "over 50"}, "hole_mass_within_layers_mₑ": 14, "hole_density_of_states_mass_mₑ": 11, "effective_density_of_valence_states_at_300_K_per_cm3": 8.8e+20, "valence_top_at": "near k = (0.2, 0.27, −0.3)", "distance_to_the_next_valence_band_eV": 0.02}, "ground_state": {"method": "r²SCAN+rVV10", "program": "dft", "energy_above_hull_meV_per_atom": 514, "magnetic_order": "none"}, "notes_on_the_results": {"notes": ["Electrons, whose edge lies at the zone-boundary point k = (0, 0.5, 0): 0.51 mₑ at 14° from a, 6.13 at 9° from [110] and 290 normal to the ab plane, with a harmonic mean of 1.42. Within the layers the mass runs from 1.22 mₑ along [1−11] to 13.1 at 11° from [111], with a harmonic mean of 2.23. Their density-of-states mass, with all bands and valleys, is 3.62 mₑ. At the edge's own wavevector, the next band lies 0.46 eV higher. Among the states within 0.1 eV of the edge, that vertical distance falls to about 0.19 eV.", "Holes, whose edge lies at a point near k = (0.2, 0.27, −0.3): 6.88 mₑ at 4° from [110], 22.7 at 13° from the normal to the ab plane and 59 at 25° from a, with a harmonic mean of 14.5. Within the layers the mass runs from 8.69 mₑ at 4° from the normal to the ac plane to 33.9 at 3° from [101], with a harmonic mean of 13.8. Their density-of-states mass, with all bands and valleys, is 10.7 mₑ. At the edge's own wavevector, the next band lies 0.09 eV lower. Among the states within 0.1 eV of the edge, that vertical distance falls to about 0.02 eV.", "HSE06 puts the valence top at zone-boundary point k = (0, 0.5, 0), so the holes' masses may differ from these.", "The remaining notes are on the crystal's structure and ground state.", "The crystal's relaxation moved far from the starting structure.", "Its volume ends 7% smaller than in the measured structure from which it began. The calculation leaves out thermal and zero-point expansion."]}, "run_times": {"this_property": ["r²SCAN+rVV10 single point with band energies, 6 runs (58 atoms, 24 k-points): from 13 s (bands at 2 k-points) to 65 s (bands at 320 k-points) on 16 vCPUs (AMD EPYC), summing to 4.6 min.", "BoltzTraP2, band interpolation and Boltzmann transport (58 atoms, 4 bands, 566 irreducible k-points): 5 s on 4 vCPUs (Intel Xeon).", "Together these used 74 vCPU-minutes."]}}